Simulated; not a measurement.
{"formula": "C9H14BrCl3", "space_group": "P-1", "property": "Bader charges", "method": {"name": "r²SCAN+rVV10, with Bader's analysis of the density", "program": "our DFT code", "known_error": "In our tests on over 100 crystals, our DFT code's and VASP's mean charges of an element differed by 0.01 e in the median, and by about 0.3 e at most, in perchlorates, where our DFT code's match a calculation with all the electrons."}, "notes": ["Sites are numbered by element in the order of the structure's list, and are given only where an element's atoms differ by 0.05 e or more.", "A Bader charge is not an oxidation state: in a salt it's usually smaller, and in an alloy it also counts how the atoms share the space.", "Our own script averages the atoms' charges, and gives any maximum of the density on a bond between two like atoms of a non-metal or metalloid to those atoms.", "The remaining notes are on the crystal's structure and ground state.", "In a crystal of molecules, the gap in r²SCAN+rVV10 was typically 35 to 45% narrower than by G₀W₀ in our tests."], "structure": {"cell": {"a": 7.433, "b": 8.739, "c": 9.116, "alpha": 89.5, "beta": 77.97, "gamma": 71.65}, "sites": [["C", "2i", 0.0498, 0.3605, 0.1671], ["C", "2i", 0.0804, 0.4852, 0.2677], ["C", "2i", 0.1308, 0.1816, 0.1948], ["C", "2i", 0.2934, 0.482, 0.2461], ["C", "2i", 0.3068, 0.6532, 0.2327], ["C", "2i", 0.353, 0.111, 0.1693], ["C", "2i", 0.3564, 0.2434, 0.4225], ["C", "2i", 0.3962, 0.3973, 0.3689], ["C", "2i", 0.4266, 0.0968, 0.3136], ["H", "2i", -0.0089, 0.6044, 0.2435], ["H", "2i", 0.0235, 0.4705, 0.3858], ["H", "2i", 0.0626, 0.1577, 0.3074], ["H", "2i", 0.1069, 0.6108, 0.8223], ["H", "2i", 0.0839, 0.1149, 0.1174], ["H", "2i", 0.1084, 0.3784, 0.0498], ["H", "2i", 0.2005, 0.2661, 0.4644], ["H", "2i", 0.3509, 0.482, 0.4676], ["H", "2i", 0.3744, 0.4224, 0.1362], ["H", "2i", 0.3956, -0.0035, 0.3739], ["H", "2i", 0.4004, -0.0101, 0.1154], ["H", "2i", 0.4216, 0.1818, 0.091], ["H", "2i", 0.4197, 0.2102, 0.5206], ["H", "2i", 0.4472, 0.6289, 0.6695], ["Br", "2i", 0.2823, 0.9811, 0.7415], ["Cl", "2i", 0.1704, 0.7806, 0.3981], ["Cl", "2i", 0.2188, 0.7436, 0.0737], ["Cl", "2i", 0.4461, 0.348, 0.7945]], "relaxed_in": "r²SCAN+rVV10", "starting_structure": "a measured one from the Crystallography Open Database"}, "values": {"mean_charges_e": {"C": 0.06, "H": 0.02, "Br": -0.22, "Cl": -0.2}, "charges_of_unlike_sites_e": {"C1": 0.03, "C2": 0.01, "C3": 0.02, "C4": 0.06, "C5": 0.35, "C6": 0.03, "C7": 0.03, "C8": 0.01, "C9": 0.0, "H1": 0.02, "H2": 0.0, "H3": 0.0, "H4": 0.01, "H5": 0.02, "H6": 0.0, "H7": 0.02, "H8": 0.02, "H9": 0.05, "H10": 0.06, "H11": 0.03, "H12": 0.01, "H13": 0.03, "H14": 0.03}, "mean_basin_volumes_Å3": {"C": 7.7, "H": 6.2, "Br": 36.2, "Cl": 27.7}}, "ground_state": {"method": "r²SCAN+rVV10", "program": "our DFT code", "energy_above_hull_meV_per_atom": 95, "magnetic_order": "none"}, "run_times": {"this_property": ["Our DFT code, r²SCAN+rVV10 single point with Bader charges (54 atoms, 75 k-points): 33 s on 16 vCPUs (AMD EPYC)."]}}